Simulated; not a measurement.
{"formula": "Ba8Pt4Ag", "space_group": "Cm", "property": "orbital make-up of the electronic states", "method": {"name": "r²SCAN, with Löwdin's projections of the states", "program": "our DFT code", "known_error": "In our tests on 61 crystals, our DFT code and VASP agreed within 0.05 eV on a centre and 1 point on a share nine times in ten, but another choice of orbitals often changes a share by 10 to 60% of itself, and typically moves a centre by 0.1 eV, or by 0.3 for an early metal's d and 0.7 for a metal's p."}, "notes": ["Our DFT code projects the states on free atoms' orbitals, made orthogonal by Löwdin's method, and our own script averages over energy, so counts and shares are approximate.", "A shell's centre is the mean energy of the middle 80% of its filled states, over all its element's atoms, and its marks are the means around their 10% and 90% points. Its count includes its share of the bonds, so a formally empty shell has one too.", "Energies are from the Fermi level, and states are counted down to −12 eV, or −17 for Ba 5p. A shell may have gaps between its marks, so its centre is a mean and needn't be a level. Weight in a distant band can pull a mark far out, and the centre too.", "Densities of states are of both spins, and are converged to about 5%, except beside narrow peaks and in dips. Those at the Fermi level are averaged over about 0.1 eV, so beside a steep edge they take in its tail.", "The rest of the states lies in shells that aren't named, such as most elements' outer s, or in no orbital, as between the atoms. Most metals' empty p shells aren't projected on, so their neighbours' counts and shares take in part of that weight.", "The empty d shell of Ba is projected on for the shares, and not for the counts.", "The d shell of Ba is wide enough to take in part of the neighbours' states, so its weight at the Fermi level can be too high.", "These states are calculated without spin–orbit coupling, which would split Ba 5p and Pt 5d."], "caution": "The crystal's structure or ground state is in some doubt; see the notes after the results.", "values": {"filled_shells": {"Ba 5p": {"electrons_per_atom": 6.0, "centre_eV": -14.16, "lower_mark_eV": -14.4, "upper_mark_eV": -14.0}, "Pt 5d": {"electrons_per_atom": 9.5, "centre_eV": -2.92, "lower_mark_eV": -3.2, "upper_mark_eV": -2.7}, "Ag 4d": {"electrons_per_atom": 9.9, "centre_eV": -4.52, "lower_mark_eV": -4.6, "upper_mark_eV": -4.5}}, "states_at_the_fermi_level_per_eV_per_atom": 0.42, "mean_states_per_eV_per_atom_in_ranges_from_the_fermi_level": {"−1.5 to 0 eV": 0.36, "−0.3 to 0 eV": 0.46, "0 to 0.3 eV": 0.61, "0 to 1.5 eV": 1.05}, "shares_at_the_fermi_level_percent": {"Ba 5d": 61, "Pt 5d": 2, "the rest": 37}, "states_at_the_fermi_level_per_eV_per_atom_of_its_element": {"Ba 5d": 0.42, "Pt 5d": 0.031, "Ag 4d": 0.009}}, "structure": {"cell": {"a": 22.243, "b": 4.637, "c": 15.921, "beta": 135.38}, "sites": [["Ba", "2a", 0, 0, 0], ["Ba", "2a", 0.0166, 0, 0.2805], ["Ba", "2a", 0.0369, 0, 0.6944], ["Ba", "2a", 0.308, 0, 0.9572], ["Ba", "2a", 0.3988, 0, 0.373], ["Ba", "2a", 0.6682, 0, 0.6241], ["Ba", "2a", 0.6909, 0, 0.041], ["Ba", "2a", 0.7101, 0, 0.3255], ["Pt", "2a", 0.0335, 0, 0.4934], ["Pt", "2a", 0.1978, 0, 0.1773], ["Pt", "2a", 0.5084, 0, 0.1414], ["Pt", "2a", 0.676, 0, 0.8295], ["Ag", "2a", 0.3657, 0, 0.5592]], "relaxed_in": "r²SCAN", "starting_structure": "a calculated one from the Alexandria database"}, "ground_state": {"method": "r²SCAN", "program": "our DFT code", "energy_above_hull_meV_per_atom": 77, "magnetic_order": "none"}, "notes_on_the_results": {"notes": ["Within 1.5 eV of the Fermi level the density of states, per eV and atom and averaged over about 0.1 eV, is highest (1.93) at +1.15 eV. Unaveraged, it is under 0.002, as in a gap or a very light band, from about −1.74 to −1.09 eV.", "The remaining notes are on the crystal's structure and ground state.", "The crystal's relaxation moved far from the starting structure."]}, "run_times": {"this_property": ["Our DFT code, r²SCAN single point with density of states, 2 runs (13 atoms, 8×8×8 k-mesh, 15×15×15 k-mesh for the density of states): 18 to 25 min each on 16 vCPUs (Intel Xeon).", "Of these, the runs added for the analysis of the shells (methods run: r²SCAN) used 6.8 vCPU-hours.", "Of these, the runs added for the analysis of the Fermi level (methods run: r²SCAN) used 4.7 vCPU-hours.", "A calculation may also rest on runs that weren't added for it."]}}